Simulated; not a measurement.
{"material": "amorphous Si₀.₈La₀.₂O₁.₉ on monolayer MoTe₂", "family": "amorphous insulators on monolayer channels", "design": {"channel": "MoTe2", "host": "Si", "guest": "La", "share": 0.2, "nitrogen": 0}, "what": "one periodic stack of amorphous Si₀.₈La₀.₂O₁.₉ and monolayer MoTe₂, with two interfaces", "formula": "La10Mo12H8O99Si40Te24", "method": "A stack is periodic, with one perfect trigonal prismatic sheet of 12 formula units between the two faces of a film of the insulator. The film was melted and quenched alone by the learned potential PET-MAD, with every mass set to 25 u, and four hydrogens on each face, which extra anions balance (two H₂O in an oxide). Restraints kept it within 21 Å, the anions apart, and each hydrogen on an anion near its face. That potential, with D3's dispersion, laid the sheet on the film and set the stack's height. Then r²SCAN+rVV10 relaxed its atoms for up to about eight steps at Γ, and r²SCAN at one other k-point lined up the sheet and the film's middle by the potentials at their atoms. The insulator's edges are medians over 6 cells of the glass alone, which PET-MAD quenched and r²SCAN relaxed. They are from PBE0 with 1/ε∞ of exact exchange, in one snapshot of PET-MAD's zero-point and 300 K vibrations. The sheet is cut from the 2H crystal, as r²SCAN+rVV10 relaxes that. Its edges are the free sheet's in HSE06, each moved as spin–orbit coupling moves r²SCAN's. The code is our DFT code, but for the crystal, the spin–orbit shifts and the glass's ε∞, which are VASP's.", "check_against_measurements": {"summary": "This method failed its check, against 20 barriers for holes by photoemission on MoS₂ and WS₂ of one or more layers. A change of insulator was 1.31 eV off (root mean square), where 0.5 was allowed and predicting no change gives 1.28. The values were 1.0 eV off, and the worst, one each of TiO₂ and ZnO, 2.5 eV. Three changes of channel on silica were 0.95 eV off, against 0.57. Six conduction edges by internal photoemission were from 0.4 eV too low to 1.4 eV too high. These figures are from before hydrogen was tethered to the anions in the melt. The channel's gap, which the barrier for electrons subtracts, is unchecked, as are the density, the permittivity and the bonds.", "properties": {}}, "caveats": ["The barriers rest on the dipoles of the film's faces, which the potential and the assumed amount of hydrogen set, and the standard errors leave that out. The potential feels no long-range field, and nothing keeps a film unpolarised. So a stack's barriers are for the film's middle, between faces whose own can differ by 2 eV. An insulator that is grown on a sheet may meet it quite differently, and its screening of the sheet's gap isn't included.", "A stack has a gap if r²SCAN gives it over 0.3 eV at its one k-point. The others are averaged in, and the mean is unsound if they are the majority.", "By our own rule, a cell is partly crystallised if its cations' strongest Bragg peak is over half a perfect crystal's. Glassy ones have 0.15 to 0.4 of it, and some lie between.", "The hybrid's gaps of these glasses can miss those of real films by about 2 eV either way. Silica's is 9.9 eV against a measured 8.9 (Afanas'ev and Stesmans, 2000).", "The quick quench leaves defects in some films, such as molecules of water, or silicon with under four anions."], "against_photoemission": "This very pair wasn't compared. In the check's SiO₂ on multilayer MoTe₂, the insulator's conduction edge over the channel's valence edge is 0.28 eV below one group's measured value. This design may miss by another amount.", "this_stack": {"electron_barrier_ev": 3.015, "hole_barrier_ev": 3.777, "r2scan_gap_at_one_k_point_ev": 1.504}, "mean_of_all_stacks": {"electron_barrier_ev": 2.299, "hole_barrier_ev": 4.497, "percent_with_a_gap": 100.0}, "partly_crystallised": false, "strongest_bragg_peak_of_the_cations": 0.132, "closest_pair_across_without_hydrogen": {"atoms": "Te–O", "angstrom": 3.3}, "hydrogens_on_no_anion": 0, "oxygens_with_two_or_more_hydrogens": 0, "silicons_with_under_four_anions": 0, "quench_ps": 14.1, "structure_from_learned_potential": {"lattice_angstrom": [[12.271, 0.0, 0.0], [-6.135, 10.627, 0.0], [0.0, 0.0, 26.795]], "sites_fractional": [["Mo", 0.1787, 0.6571, 0.0819], ["Te", 0.8488, 0.3252, 0.0166], ["Te", 0.8507, 0.327, 0.1512], ["Mo", 0.3477, 0.9926, 0.0836], ["Te", 0.0115, 0.6566, 0.0155], ["Te", 0.0151, 0.6588, 0.1498], ["Mo", 0.1812, 0.1602, 0.0838], ["Te", 0.8458, 0.824, 0.0178], ["Te", 0.8494, 0.8257, 0.1509], ["Mo", 0.3482, 0.4935, 0.0834], ["Te", 0.0142, 0.1584, 0.0163], ["Te", 0.0159, 0.1602, 0.151], ["Mo", 0.5162, 0.8265, 0.0833], ["Te", 0.181, 0.4907, 0.0156], ["Te", 0.181, 0.4933, 0.15], ["Mo", 0.5155, 0.3283, 0.0852], ["Te", 0.1799, 0.9926, 0.0169], ["Te", 0.18, 0.9914, 0.1501], ["Mo", 0.6805, 0.6582, 0.0848], ["Te", 0.349, 0.3262, 0.0169], ["Te", 0.3471, 0.3277, 0.151], ["Mo", 0.8491, 0.9932, 0.0841], ["Te", 0.5159, 0.6598, 0.0168], ["Te", 0.5133, 0.6591, 0.1511], ["Mo", 0.685, 0.1596, 0.0847], ["Te", 0.3489, 0.8265, 0.0161], ["Te", 0.3443, 0.8219, 0.1479], ["Mo", 0.8473, 0.4915, 0.0837], ["Te", 0.5196, 0.1622, 0.0202], ["Te", 0.515, 0.1591, 0.1512], ["Mo", 0.0139, 0.824, 0.0833], ["Te", 0.6805, 0.4925, 0.0173], ["Te", 0.6827, 0.493, 0.1521], ["Mo", 0.0151, 0.3253, 0.0833], ["Te", 0.6837, 0.9933, 0.0164], ["Te", 0.6819, 0.9915, 0.1513], ["Si", 0.7416, 0.8428, 0.4945], ["O", 0.3014, 0.6434, 0.7986], ["O", 0.5589, 0.0222, 0.3492], ["O", 0.1048, 0.0228, 0.5232], ["O", 0.4034, 0.1006, 0.5034], ["O", 0.7894, 0.6011, 0.4912], ["Si", 0.5045, 0.9178, 0.3937], ["Si", 0.7032, 0.3612, 0.8556], ["Si", 0.6901, 0.8949, 0.7794], ["Si", 0.0215, 0.6788, 0.2865], ["O", 0.5856, 0.5575, 0.7604], ["La", 0.3218, 0.9162, 0.3175], ["O", 0.4733, 0.9933, 0.8983], ["O", 0.7676, 0.6612, 0.6939], ["O", 0.7991, 0.8904, 0.4385], ["O", 0.9473, 0.6245, 0.7305], ["O", 0.7305, 0.7307, 0.3697], ["Si", 0.6023, 0.4378, 0.772], ["O", 0.6364, 0.6926, 0.4923], ["Si", 0.3551, 0.7718, 0.5672], ["O", 0.2601, 0.0875, 0.3455], ["O", 0.5305, 0.1303, 0.7486], ["O", 0.3904, 0.269, 0.4279], ["O", 0.7662, 0.3045, 0.8184], ["O", 0.1769, 0.3576, 0.4041], ["Si", 0.2367, 0.5075, 0.4014], ["O", 0.484, 0.8977, 0.5517], ["O", 0.6814, 0.7985, 0.7367], ["O", 0.5637, 0.4304, 0.4882], ["O", 0.0998, 0.7607, 0.6174], ["Si", 0.8217, 0.4215, 0.2943], ["O", 0.2818, 0.5915, 0.6703], ["O", 0.0277, 0.0395, 0.3306], ["O", 0.9599, 0.2142, 0.5619], ["O", 0.6212, 0.5522, 0.5704], ["O", 0.5379, 0.6168, 0.6712], ["O", 0.9575, 0.7651, 0.2744], ["La", 0.6917, 0.0905, 0.2827], ["O", 0.78, 0.9608, 0.3442], ["O", 0.3273, 0.1593, 0.2561], ["O", 0.6349, 0.1248, 0.5179], ["O", 0.9284, 0.5376, 0.4301], ["O", 0.8368, 0.5094, 0.6477], ["O", 0.2383, 0.9763, 0.8582], ["O", 0.7214, 0.0692, 0.5946], ["Si", 0.3113, 0.7346, 0.6803], ["O", 0.0731, 0.8896, 0.3906], ["Si", 0.4277, 0.1685, 0.7408], ["La", 0.6022, 0.0796, 0.8225], ["Si", 0.4019, 0.7844, 0.7817], ["Si", 0.0822, 0.7084, 0.5611], ["Si", 0.2844, 0.5214, 0.5134], ["Si", 0.078, 0.2179, 0.421], ["Si", 0.0183, 0.3054, 0.5139], ["O", 0.7782, 0.8957, 0.8254], ["O", 0.124, 0.8142, 0.7835], ["O", 0.7444, 0.2908, 0.2669], ["O", 0.0456, 0.2001, 0.7393], ["O", 0.9888, 0.8906, 0.6052], ["Si", 0.061, 0.2075, 0.6803], ["O", 0.4676, 0.3045, 0.769], ["O", 0.5752, 0.2406, 0.8764], ["Si", 0.6397, 0.6604, 0.7142], ["O", 0.3608, 0.8211, 0.3783], ["O", 0.026, 0.7779, 0.5272], ["La", 0.8026, 0.4117, 0.4955], ["Si", 0.8129, 0.5595, 0.7009], ["O", 0.5432, 0.839, 0.8039], ["Si", 0.2723, 0.1527, 0.6432], ["O", 0.6263, 0.4419, 0.3946], ["O", 0.7033, 0.44, 0.7309], ["O", 0.36, 0.6434, 0.5528], ["O", 0.5835, 0.8426, 0.3996], ["O", 0.1192, 0.4654, 0.7423], ["Si", 0.0965, 0.8848, 0.6372], ["O", 0.8462, 0.3191, 0.6044], ["Si", 0.86, 0.19, 0.6055], ["Si", 0.9261, 0.468, 0.6198], ["Si", 0.9979, 0.8939, 0.5441], ["O", 0.3455, 0.5453, 0.3593], ["La", 0.3818, 0.1205, 0.9109], ["O", 0.1352, 0.1242, 0.4172], ["O", 0.4749, 0.957, 0.2562], ["O", 0.0079, 0.6516, 0.3481], ["O", 0.9234, 0.1696, 0.6551], ["La", 0.1963, 0.2016, 0.8005], ["O", 0.3118, 0.2521, 0.8771], ["O", 0.4935, 0.2803, 0.3233], ["O", 0.733, 0.0375, 0.7651], ["O", 0.7971, 0.4402, 0.9019], ["O", 0.7275, 0.4782, 0.3078], ["Si", 0.9219, 0.0829, 0.3348], ["O", 0.9539, 0.1645, 0.387], ["O", 0.1659, 0.7546, 0.2718], ["O", 0.3756, 0.1889, 0.6877], ["O", 0.8884, 0.4077, 0.3457], ["O", 0.3313, 0.2567, 0.6003], ["La", 0.9238, 0.2553, 0.7979], ["O", 0.5077, 0.9955, 0.4438], ["O", 0.1562, 0.3542, 0.6618], ["Si", 0.8617, 0.0206, 0.8609], ["O", 0.1358, 0.4428, 0.5297], ["O", 0.1382, 0.1375, 0.6638], ["O", 0.0676, 0.2271, 0.4808], ["Si", 0.6533, 0.5735, 0.5126], ["O", 0.5264, 0.5076, 0.3185], ["Si", 0.5348, 0.3445, 0.4381], ["O", 0.3505, 0.7974, 0.6263], ["O", 0.9994, 0.1166, 0.8369], ["O", 0.8578, 0.8546, 0.5261], ["O", 0.2313, 0.009, 0.6267], ["Si", 0.3436, 0.2166, 0.3128], ["O", 0.2948, 0.0592, 0.7691], ["O", 0.4202, 0.7991, 0.7215], ["Si", 0.6321, 0.0042, 0.5455], ["Si", 0.2537, 0.9317, 0.8043], ["O", 0.1899, 0.7326, 0.7051], ["La", 0.8841, 0.7142, 0.4139], ["Si", 0.3807, 0.4747, 0.3163], ["O", 0.6918, 0.9327, 0.5153], ["O", 0.9781, 0.5534, 0.5672], ["Si", 0.5943, 0.429, 0.3352], ["Si", 0.5243, 0.1112, 0.4782], ["O", 0.2736, 0.4101, 0.7935], ["O", 0.9367, 0.5368, 0.2627], ["Si", 0.2024, 0.4897, 0.796], ["O", 0.6621, 0.4524, 0.8268], ["O", 0.3434, 0.4342, 0.5246], ["Si", 0.0801, 0.7543, 0.7286], ["La", 0.2848, 0.2, 0.5071], ["Si", 0.119, 0.0279, 0.3723], ["O", 0.2988, 0.3197, 0.3184], ["Si", 0.7156, 0.8479, 0.3859], ["O", 0.6011, 0.2549, 0.4502], ["O", 0.0667, 0.8585, 0.6959], ["O", 0.7941, 0.1045, 0.8647], ["Si", 0.9909, 0.5265, 0.379], ["O", 0.2211, 0.7415, 0.5417], ["O", 0.1261, 0.5349, 0.3838], ["O", 0.9031, 0.1481, 0.2875], ["O", 0.3561, 0.5215, 0.2628], ["La", 0.4351, 0.488, 0.6082], ["O", 0.2929, 0.569, 0.4557], ["O", 0.8756, 0.9628, 0.9144], ["Si", 0.1467, 0.472, 0.6836], ["O", 0.3599, 0.886, 0.8015], ["O", 0.0406, 0.4874, 0.654], ["O", 0.918, 0.3249, 0.484], ["O", 0.0891, 0.4311, 0.8351], ["H", 0.8702, 0.7324, 0.2826], ["H", 0.2433, 0.1207, 0.2425], ["H", 0.4395, 0.9203, 0.2242], ["H", 0.3136, 0.5693, 0.265], ["H", 0.8503, 0.8752, 0.9116], ["H", 0.4209, 0.9033, 0.8999], ["H", 0.8849, 0.4779, 0.8938], ["H", 0.3559, 0.3426, 0.8797]]}, "structure_after_r2scan": {"lattice_angstrom": [[12.271, 0.0, 0.0], [-6.135, 10.627, 0.0], [0.0, 0.0, 26.795]], "sites_fractional": [["Mo", 0.1938, 0.6413, 0.0806], ["Te", 0.8661, 0.3118, 0.0155], ["Te", 0.8685, 0.3134, 0.1495], ["Mo", 0.3656, 0.9801, 0.0828], ["Te", 0.0279, 0.6429, 0.0139], ["Te", 0.0315, 0.6443, 0.149], ["Mo", 0.1973, 0.1452, 0.0832], ["Te", 0.8634, 0.8102, 0.0166], ["Te", 0.8658, 0.8117, 0.1495], ["Mo", 0.3653, 0.4827, 0.0821], ["Te", 0.0325, 0.1449, 0.0148], ["Te", 0.0326, 0.1461, 0.1506], ["Mo", 0.5352, 0.813, 0.0821], ["Te", 0.1979, 0.4774, 0.0136], ["Te", 0.1974, 0.4793, 0.1491], ["Mo", 0.5344, 0.3151, 0.0843], ["Te", 0.1976, 0.9786, 0.0164], ["Te", 0.1975, 0.9772, 0.1498], ["Mo", 0.6964, 0.6431, 0.0833], ["Te", 0.3666, 0.313, 0.017], ["Te", 0.3649, 0.316, 0.1497], ["Mo", 0.8667, 0.9805, 0.0827], ["Te", 0.5336, 0.6468, 0.0148], ["Te", 0.5316, 0.6462, 0.1502], ["Mo", 0.7008, 0.1449, 0.0833], ["Te", 0.3657, 0.8122, 0.0155], ["Te", 0.3616, 0.8071, 0.1463], ["Mo", 0.8636, 0.4787, 0.0825], ["Te", 0.5363, 0.1489, 0.0183], ["Te", 0.5331, 0.1463, 0.1505], ["Mo", 0.032, 0.8101, 0.0822], ["Te", 0.6968, 0.4784, 0.0156], ["Te", 0.7001, 0.48, 0.1517], ["Mo", 0.0342, 0.3117, 0.0821], ["Te", 0.7012, 0.9803, 0.0148], ["Te", 0.6999, 0.9784, 0.1502], ["Si", 0.7359, 0.8451, 0.4947], ["O", 0.2988, 0.6466, 0.7981], ["O", 0.5618, 0.0316, 0.3486], ["O", 0.0989, 0.0277, 0.5241], ["O", 0.401, 0.1066, 0.5036], ["O", 0.7855, 0.6029, 0.4946], ["Si", 0.502, 0.9253, 0.3922], ["Si", 0.7029, 0.3638, 0.8557], ["Si", 0.6874, 0.8979, 0.7795], ["Si", 0.0064, 0.6879, 0.2885], ["O", 0.5865, 0.5628, 0.762], ["La", 0.3221, 0.9225, 0.3124], ["O", 0.4684, 0.994, 0.8983], ["O", 0.7634, 0.6641, 0.6935], ["O", 0.7922, 0.8917, 0.4387], ["O", 0.9436, 0.6277, 0.7305], ["O", 0.7195, 0.7283, 0.3713], ["Si", 0.601, 0.4414, 0.7725], ["O", 0.6322, 0.6942, 0.4928], ["Si", 0.3504, 0.7779, 0.5668], ["O", 0.2566, 0.0877, 0.3485], ["O", 0.5255, 0.1317, 0.7487], ["O", 0.3872, 0.2783, 0.4285], ["O", 0.7639, 0.3067, 0.8176], ["O", 0.1599, 0.358, 0.4002], ["Si", 0.228, 0.5087, 0.4008], ["O", 0.4791, 0.904, 0.5514], ["O", 0.679, 0.8024, 0.7366], ["O", 0.5617, 0.4319, 0.4905], ["O", 0.093, 0.7626, 0.618], ["Si", 0.8181, 0.4274, 0.294], ["O", 0.2778, 0.5966, 0.6691], ["O", 0.0276, 0.0465, 0.3323], ["O", 0.9558, 0.2163, 0.5616], ["O", 0.6136, 0.5563, 0.5723], ["O", 0.5307, 0.6173, 0.6736], ["O", 0.9292, 0.7629, 0.2806], ["La", 0.6931, 0.0972, 0.2817], ["O", 0.7765, 0.9586, 0.3436], ["O", 0.3269, 0.1565, 0.2597], ["O", 0.632, 0.1292, 0.5167], ["O", 0.9206, 0.5392, 0.4303], ["O", 0.8327, 0.512, 0.6475], ["O", 0.2375, 0.9789, 0.8594], ["O", 0.7173, 0.0734, 0.5941], ["Si", 0.3074, 0.7398, 0.68], ["O", 0.062, 0.8935, 0.3944], ["Si", 0.4238, 0.1714, 0.7415], ["La", 0.5989, 0.0813, 0.8234], ["Si", 0.3987, 0.7879, 0.7812], ["Si", 0.0771, 0.7131, 0.5614], ["Si", 0.2802, 0.5253, 0.5142], ["Si", 0.072, 0.2205, 0.4221], ["Si", 0.0173, 0.3117, 0.515], ["O", 0.7744, 0.8975, 0.8256], ["O", 0.12, 0.8181, 0.7842], ["O", 0.744, 0.298, 0.2656], ["O", 0.0435, 0.205, 0.7386], ["O", 0.9835, 0.8941, 0.6059], ["Si", 0.0574, 0.2119, 0.6795], ["O", 0.466, 0.3085, 0.7691], ["O", 0.5757, 0.2434, 0.877], ["Si", 0.6366, 0.6632, 0.7151], ["O", 0.3587, 0.831, 0.3755], ["O", 0.0208, 0.7828, 0.5279], ["La", 0.797, 0.4123, 0.4955], ["Si", 0.8094, 0.5631, 0.7006], ["O", 0.5402, 0.8426, 0.8037], ["Si", 0.267, 0.1543, 0.6436], ["O", 0.6241, 0.4488, 0.3964], ["O", 0.7, 0.4431, 0.7306], ["O", 0.3561, 0.6502, 0.5519], ["O", 0.578, 0.8472, 0.3991], ["O", 0.1166, 0.4709, 0.7416], ["Si", 0.0911, 0.8875, 0.6378], ["O", 0.8424, 0.3237, 0.6026], ["Si", 0.8558, 0.1941, 0.6048], ["Si", 0.9225, 0.472, 0.6191], ["Si", 0.9925, 0.8983, 0.5448], ["O", 0.3375, 0.5453, 0.3592], ["La", 0.381, 0.1254, 0.9114], ["O", 0.1349, 0.1318, 0.4188], ["O", 0.4782, 0.9535, 0.2541], ["O", 0.0008, 0.6575, 0.3495], ["O", 0.9197, 0.176, 0.6549], ["La", 0.1974, 0.2111, 0.8003], ["O", 0.3171, 0.2606, 0.8754], ["O", 0.49, 0.2828, 0.3265], ["O", 0.7311, 0.0409, 0.7655], ["O", 0.7983, 0.4433, 0.9014], ["O", 0.7217, 0.4806, 0.3089], ["Si", 0.9172, 0.0836, 0.3372], ["O", 0.9421, 0.1563, 0.3914], ["O", 0.1485, 0.7741, 0.2717], ["O", 0.3683, 0.1914, 0.6889], ["O", 0.8863, 0.4137, 0.345], ["O", 0.3278, 0.2584, 0.6006], ["La", 0.9223, 0.2576, 0.7978], ["O", 0.5029, 0.0001, 0.4428], ["O", 0.1541, 0.3587, 0.6612], ["Si", 0.8603, 0.023, 0.8606], ["O", 0.133, 0.4481, 0.5329], ["O", 0.132, 0.1396, 0.6626], ["O", 0.0727, 0.2388, 0.4819], ["Si", 0.6489, 0.5761, 0.5147], ["O", 0.5209, 0.5094, 0.3201], ["Si", 0.5315, 0.3499, 0.4393], ["O", 0.3459, 0.803, 0.626], ["O", 0.9973, 0.1176, 0.8359], ["O", 0.8525, 0.8588, 0.5266], ["O", 0.227, 0.0108, 0.6274], ["Si", 0.34, 0.2171, 0.3158], ["O", 0.2914, 0.0633, 0.7704], ["O", 0.4171, 0.8032, 0.7211], ["Si", 0.6276, 0.0086, 0.545], ["Si", 0.2503, 0.9349, 0.8051], ["O", 0.1863, 0.7372, 0.7054], ["La", 0.8757, 0.7165, 0.4155], ["Si", 0.3748, 0.4744, 0.3171], ["O", 0.6851, 0.9345, 0.5151], ["O", 0.9744, 0.5578, 0.5669], ["Si", 0.59, 0.4325, 0.3371], ["Si", 0.5199, 0.1151, 0.4775], ["O", 0.2819, 0.4186, 0.7854], ["O", 0.9305, 0.5467, 0.2634], ["Si", 0.2059, 0.492, 0.7931], ["O", 0.6611, 0.455, 0.8272], ["O", 0.3403, 0.4391, 0.5259], ["Si", 0.0762, 0.7584, 0.7291], ["La", 0.2807, 0.2048, 0.5077], ["Si", 0.1151, 0.0317, 0.3748], ["O", 0.2937, 0.3191, 0.3202], ["Si", 0.7082, 0.8483, 0.3861], ["O", 0.5959, 0.2581, 0.4494], ["O", 0.0622, 0.8628, 0.6966], ["O", 0.7929, 0.1075, 0.8644], ["Si", 0.9857, 0.5322, 0.3792], ["O", 0.2163, 0.7478, 0.5418], ["O", 0.1227, 0.545, 0.3845], ["O", 0.9015, 0.1543, 0.291], ["O", 0.356, 0.5199, 0.2624], ["La", 0.4276, 0.4893, 0.6104], ["O", 0.284, 0.5653, 0.4558], ["O", 0.8753, 0.9663, 0.9141], ["Si", 0.1436, 0.4765, 0.6828], ["O", 0.3564, 0.889, 0.8013], ["O", 0.0355, 0.489, 0.6537], ["O", 0.9177, 0.3305, 0.4843], ["O", 0.0977, 0.4246, 0.8341], ["H", 0.8394, 0.7177, 0.2857], ["H", 0.2438, 0.116, 0.2452], ["H", 0.4472, 0.9062, 0.2234], ["H", 0.2881, 0.537, 0.2586], ["H", 0.8457, 0.8775, 0.9125], ["H", 0.4121, 0.9044, 0.8983], ["H", 0.8865, 0.4824, 0.8938], ["H", 0.3684, 0.3507, 0.8787]]}, "definitions": "The barrier for holes is the channel's valence edge less the insulator's, and that for electrons is the insulator's conduction edge less the channel's. By our own rule, the glass's valence edge passes over one filled level for every 20 anions, which in oxides usually puts it 0.2 to 0.7 eV under the highest, and with nitrogen can put it further. Its conduction edge passes over up to as many empty levels that are spread over fewer than ten atoms.", "run_times": ["r²SCAN and HSE06 on the channel in our DFT code, 2 runs (3 to 12 atoms): 17 to 235 s each on 16 vCPUs (AMD EPYC, Intel Xeon).", "melt, quench and vibrations of the glass with PET-MAD, 6 runs (116 atoms): 2,178 to 2,872 s each on 4 vCPUs (AMD EPYC).", "r²SCAN relaxation of the glass in our DFT code, 6 runs (116 atoms): 149 to 492 s each on 16 vCPUs (AMD EPYC).", "levels of the glass in our DFT code, once with HSE06 and twice with dielectric-dependent PBE0, 6 runs (116 atoms): 288 to 485 s each on 16 vCPUs (AMD EPYC, Intel Xeon).", "melt and quench of the film with PET-MAD, 16 runs (157 atoms): 2,256 to 3,420 s each on 4 vCPUs (AMD EPYC).", "relaxation of the sheet on the film with PET-MAD and D3, 16 runs (193 atoms): 603 to 2,028 s each on 4 vCPUs (AMD EPYC).", "r²SCAN+rVV10 relaxation of the stack in our DFT code, 16 runs (193 atoms): 109 to 345 s each on 16 vCPUs (AMD EPYC, Intel Xeon)."]}